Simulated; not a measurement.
{"formula": "Sc3MoC4", "space_group": "Immm", "property": "a calculation that gave no result", "of": {"calculation": "magnetocrystalline anisotropy", "settings": {"functional": "r2SCAN", "self-consistent": false}}, "method": {"name": "magnetocrystalline anisotropy, for the crystal as relaxed in r²SCAN", "program": "dft"}, "notes": ["The remaining notes are on the crystal's structure and ground state.", "r²SCAN can give a metal moments that are too large, or that the real one lacks, and can choose the wrong order."], "structure": {"cell": {"a": 3.397, "b": 4.547, "c": 12.366}, "sites": [["Sc", "2a", 0, 0, 0], ["Sc", "4j", 0.5, 0, 0.3083], ["Mo", "2c", 0.5, 0.5, 0], ["C", "8l", 0, 0.3407, 0.3724]], "relaxed_in": "r²SCAN", "starting_structure": "a calculated one from the Alexandria database"}, "ground_state": {"method": "r²SCAN", "program": "dft", "energy_above_hull_meV_per_atom": 80, "magnetic_order": "antiferromagnetic"}, "notes_on_the_results": {"notes": ["The anisotropy is not settled, since the spins' response to spin–orbit coupling could not be solved."]}, "run_times": {"this_calculation": ["r²SCAN single point with force-theorem magnetic anisotropy, stopped by an error (16 atoms, 225 k-points, spin-polarised): 40 s on 16 vCPUs (AMD EPYC)."]}}